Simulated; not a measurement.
{"step": "H in the O vacancy → the vacancy + H on a nearby anion, in a cell of charge +1", "site": "a vacancy of O", "place": "0.7 Å into the monoclinic ZrO₂ from interface 1, monoclinic ZrO₂(001) under amorphous SiO₂", "stack": "monoclinic ZrO₂(001) on amorphous SiO₂", "series": ["the reactions of one O vacancy (at O191, a vacancy of O) in a stack of monoclinic ZrO₂(001) on amorphous SiO₂, by the reagent", "H in the O vacancy → the vacancy + H on a nearby anion, in a cell of charge +1, at the vacancy that O191 leaves in a stack of monoclinic HfO₂(001) on amorphous SiO₂, and in stacks of the same bonding, by the share of Zr among Hf and Zr"], "model": "The clean cell has 267 atoms and is 11.6 × 11.7 Å in the plane. It repeats 13 Å of monoclinic ZrO₂ and 14 Å of amorphous SiO₂, with no vacuum. The periodic stack has 13 Å of monoclinic ZrO₂(001), at its own lattice, and 14 Å of amorphous SiO₂, with two abrupt interfaces and no hydrogen. The glass was melted and quenched between the crystal's faces, with springs to keep the crystal whole, on the learned potential NEP89, and then annealed on the learned potential PET-MAD, while a restraint kept the layers from polarising along the normal. This one was chosen from 8 that r²SCAN relaxed, by their energies, gaps, built-in fields and odd coordinations. It was made with Hf, of which Zr then replaced all. r²SCAN aged it by keeping whichever of 419 local disturbances lowered it, and relaxed its atoms and its period. It is one model of many possible local structures.", "method": "Plane-wave PAW DFT in our DFT code, with waves that fade out about a cutoff of 510 eV and end at 561, the one k-point (¼, ¼, ¼) and 0.01 eV of Gaussian smearing. A model of springs sketched routes for this step, with its possible partners and the sides from which they meet. A learned potential followed those, and proposed 4 routes. The meta-GGA r²SCAN took a single point at each one's top, and relaxed the ends of the lowest 2, with all atoms free in a fixed lattice. It ran a climbing-image nudged elastic band of five inner images on 1 of them. The screened hybrid HSE06 then relaxed that route's ends and band again. The values in the double range-separated hybrid HISS are single points on HSE06's structures. A charge's periodic images are removed by this study's own solution of Komsa and Pasquarello's model for layered dielectrics. A band edge is the bulk's in the same functional, lined up by the potential in its layer. Every functional's start, top and end were solved with a search for lower electronic states. This is one step at one site of one model, and another mechanism can be lower. The energies have no vibrations, tunnelling or temperature.", "known_errors": "Against 10 measured activation energies of H₂'s reaction with dangling bonds and of the H's loss, with zero-point terms, HSE06 was 0.35 eV off on average (16% of their size). That missed our marks, but beat predicting no change between like cases. The others' mean misses were: HISS 0.36 eV (17%), r²SCAN 0.39 eV (18%). At the Si and Ge of a channel, its barriers counted from H₂ in the gas were on average 0.33 eV too low (21%), and its energies to free an H atom 0.48 eV too high (18%). Some of the measured barriers count from H₂ dissolved in the oxide, which could move that first error by 0.1 eV (6%) either way. Those are all in Si, SiGe, SiC or SiO₂, and no other material's, passivant's or step's energy was checked. In 162 cases drawn at random, a wider search from another seed found a top over 0.1 eV lower in r²SCAN for 11, by up to 1.05 eV (65% of its barrier). In 124 cases, VASP's r²SCAN barrier on the same structures differed by 0.01 eV on average (0.9%).", "notes": ["In r²SCAN the program warned that the band's barrier is doubtful.", "In r²SCAN no point of the path is higher than its end, which stands for the top."], "conventions": "The reaction energy is the end's less the start's. Each is this route's own local minimum, with the reactants or the products side by side, and their lowest form can lie well under it. Atoms keep their numbers in the clean stack, but for added ones and the site's own H, which follow those, and z runs across the layers. Each near atom is given in one periodic image, so a bond may cross the cell's edge. An IAO charge is an atom's charge in our DFT code's intrinsic atomic orbitals. This thin cell's gap is wider than the bulk's, so it can hold a carrier on atoms that it would leave in a thick layer.", "bonds_in_HSE06": {"broken": ["Zr44–H268"], "formed": ["O124–H268"]}, "barrier_eV": {"HSE06": 2.65, "HISS": 2.87, "r²SCAN": 2.66}, "reverse_barrier_eV": {"HSE06": 0.04, "HISS": 0.09, "r²SCAN": 0.0}, "reaction_energy_eV": {"HSE06": 2.61, "HISS": 2.77, "r²SCAN": 2.66}, "agreement_of_the_functionals": {"spread_of_the_barrier": "0.22 eV, or 8% of HSE06's barrier", "all_give_the_reaction_energy_one_sign": true}, "paths": {"HSE06": {"distance_along_it_angstrom": [0.0, 0.38, 0.79, 1.26, 1.62, 2.07, 2.48], "uncorrected_energy_eV": [0.0, 0.04, 0.2, 0.67, 1.59, 2.65, 2.6], "lengths_angstrom": {"Zr44–H268": [1.96, 1.95, 1.96, 2.06, 2.29, 2.62, 2.84], "Zr49–H268": [1.96, 1.94, 1.94, 1.96, 1.95, 2.03, 2.25], "O124–H268": [2.68, 2.54, 2.34, 2.05, 1.66, 1.13, 0.99]}}, "r²SCAN": {"distance_along_it_angstrom": [0.0, 0.38, 0.77, 1.15, 1.54, 1.94, 2.29], "uncorrected_energy_eV": [0.0, 0.04, 0.18, 0.46, 1.14, 2.38, 2.66], "lengths_angstrom": {"Zr44–H268": [1.96, 1.95, 1.95, 2.0, 2.18, 2.47, 2.72], "Zr49–H268": [1.96, 1.94, 1.94, 1.96, 1.96, 1.98, 2.13], "O124–H268": [2.69, 2.57, 2.38, 2.18, 1.85, 1.37, 1.04]}}}, "hydrogen's_vibrations_in_r²SCAN": {"moving_atoms_with_all_others_held": ["H268"], "harmonic_modes_per_cm": {"start": [750, 909, 1772], "top": [636, 944, 2340], "end": [636, 944, 2340]}, "zero_point_energy_to_add_eV": {"barrier": {"H": 0.03, "D": 0.021}, "reverse_barrier": {"H": 0.0, "D": 0.0}, "reaction_energy": {"H": 0.03, "D": 0.021}}}, "rates": {"about": "Estimates as (kT/h) exp(−barrier/kT), with any zero-point term above, and with no entropy or tunnelling. They are for atoms that already lie as at that end, so the supply of a reactant isn't in them. A barrier under 0.15 eV has none, nor has a path with no top between its ends, or an end that is held or that lies over a dip. The isotope ratio is from the harmonic partition functions of the modes above. An error of 0.1 eV is a factor of 18 at 125 °C, and of 6 at 400 °C.", "forward at 125 °C": {"log10_per_second": {"HSE06": -21.0, "HISS": -23.8}, "spread_in_decades": 2.8}, "forward at 400 °C": {"log10_per_second": {"HSE06": -6.9, "HISS": -8.6}, "spread_in_decades": 1.7}}, "electrons_in_HSE06": {"gap of monoclinic ZrO₂, eV": 5.21, "start": {"iao_charges": {"H268": -0.33, "Zr44": 1.58, "Zr49": 1.59, "O124": -0.78}}, "top": {"iao_charges": {"H268": 0.18, "Zr44": 1.39, "Zr49": 1.36, "O124": -0.79}, "localised orbitals over the valence edge of monoclinic ZrO₂": [{"eV": 2.98, "spin": "both", "filling": 1.0, "largest_shares": {"H268": 0.26, "Zr49": 0.21, "Zr44": 0.19, "O124": 0.1}}, {"eV": 5.1, "spin": "both", "filling": 0.0, "largest_shares": {"Zr44": 0.19, "Zr48": 0.09, "H268": 0.06, "Zr49": 0.04}}]}, "end": {"iao_charges": {"H268": 0.31, "Zr44": 1.33, "Zr49": 1.3, "O124": -0.77}, "localised orbitals over the valence edge of monoclinic ZrO₂": [{"eV": 3.29, "spin": "both", "filling": 1.0, "largest_shares": {"Zr49": 0.3, "Zr44": 0.26, "H268": 0.15}}, {"eV": 5.15, "spin": "both", "filling": 0.0, "largest_shares": {"Zr44": 0.16, "Zr48": 0.08, "H268": 0.06, "Zr35": 0.06}}]}}, "ends_in_HSE06": {"start": [{"atom": "H268", "bonds_angstrom": {"Zr44": 1.958, "Zr49": 1.962}, "bond_angles_degrees": [144.7]}, {"atom": "Zr44", "bonds_angstrom": {"H268": 1.958, "O121": 2.081, "O97": 2.084, "O118": 2.089, "O135": 2.16, "O104": 2.241, "O149": 2.253}}, {"atom": "Zr49", "bonds_angstrom": {"H268": 1.962, "O124": 1.964, "O114": 2.036, "O141": 2.05, "O244": 2.244, "O108": 2.268}}, {"atom": "O124", "bonds_angstrom": {"Zr49": 1.964, "Zr45": 2.218, "Zr39": 2.242}, "bond_angles_degrees": [99.2, 106.2, 143.0]}], "end": [{"atom": "H268", "bonds_angstrom": {"O124": 0.989}}, {"atom": "Zr44", "bonds_angstrom": {"O121": 2.068, "O97": 2.106, "O118": 2.107, "O135": 2.213, "O149": 2.245, "O104": 2.494}}, {"atom": "Zr49", "bonds_angstrom": {"O114": 2.009, "O244": 2.087, "O141": 2.094, "O124": 2.173, "O108": 2.377}}, {"atom": "O124", "bonds_angstrom": {"H268": 0.989, "Zr49": 2.173, "Zr45": 2.261, "Zr39": 2.373}, "bond_angles_degrees": [81.2, 98.7, 103.8, 105.0, 126.6, 146.1]}]}, "near_atoms_in_HSE06_angstrom": {"start": {"H268": [0.97, 1.07, 0.85], "O124": [-0.02, -1.16, -0.28], "Zr49": [1.75, -0.68, 0.45], "Zr44": [0.3, 2.74, 0.08], "O97": [0.71, 1.66, -1.66], "O106": [-2.38, 0.06, -1.23], "Zr45": [-2.04, -1.85, 0.31], "O149": [-1.14, 2.02, 1.65], "O146": [-0.47, -0.31, 2.79], "O249": [-2.6, -0.25, 1.27], "Zr35": [-1.05, 1.03, -2.54], "O81": [-0.13, -0.8, -2.92], "O118": [-1.55, 2.48, -0.87], "O114": [3.04, 0.12, -0.9], "Zr39": [0.36, -2.54, -1.99], "O108": [2.27, -2.34, -1.01], "O141": [1.89, -2.39, 1.58], "O255": [-0.64, -3.23, 1.12], "Si161": [-1.26, 1.14, 3.01], "O244": [3.26, 0.49, 1.62], "O98": [-1.6, -2.97, -1.49], "O121": [2.32, 3.05, -0.31], "O242": [1.76, 1.05, 3.58], "Si189": [3.05, 1.57, 2.81], "O248": [2.8, 3.11, 2.19]}, "top, those over 0.1 Å from the start": {"H268": [0.0, 0.0, 0.0], "O124": [-0.07, -1.11, -0.21], "Zr49": [1.86, -0.61, 0.52], "Zr44": [0.34, 2.59, 0.11], "O97": [0.71, 1.79, -1.8], "O121": [2.34, 2.96, -0.27], "O242": [1.72, 1.14, 3.57]}, "end, those over 0.1 Å from the start": {"H268": [-0.21, -0.18, -0.21], "O124": [-0.08, -1.16, -0.19], "Zr49": [1.87, -0.56, 0.55], "Zr44": [0.36, 2.58, 0.13], "O97": [0.72, 1.76, -1.78], "Zr45": [-2.13, -1.95, 0.36], "O242": [1.72, 1.16, 3.57]}}, "run_times": ["r²SCAN relaxation in our DFT code (267 atoms): 86 s on 16 vCPUs (AMD EPYC).", "r²SCAN single point with a search for lower states in our DFT code, 3 runs (267 atoms): 264 to 4,095 s each on 16 vCPUs (AMD EPYC, Intel Xeon).", "sketches of the reaction's routes from a model of springs: 7 s on 2 vCPUs (AMD EPYC).", "searches for saddles and their ends with a learned potential, and not DFT (267 atoms): 29 s on one shared H100.", "r²SCAN single point in our DFT code, 4 runs (267 atoms): 71 to 323 s each on 16 vCPUs (AMD EPYC, Intel Xeon).", "r²SCAN relaxation of a reaction's end in our DFT code, 4 runs (267 atoms): 137 to 823 s each on 16 vCPUs (AMD EPYC, Intel Xeon).", "r²SCAN elastic band in our DFT code (267 atoms): 839 s on 16 vCPUs (AMD EPYC).", "r²SCAN single point with a search for lower states in our DFT code (267 atoms): 30 s on one H100.", "HSE06 relaxation in our DFT code (267 atoms): 598 s on 16 vCPUs (AMD EPYC).", "HSE06 single point with a search for lower states in our DFT code (267 atoms): 864 s on 32 vCPUs (AMD EPYC).", "HSE06 relaxation of a reaction's end in our DFT code, 2 runs (267 atoms): 17 to 21 s each on one H100.", "HSE06 elastic band in our DFT code (267 atoms): 122 s on one H100.", "HSE06 single point with a search for lower states in our DFT code, 5 runs (267 atoms): 54 to 71 s each on one H100.", "HISS single point with a search for lower states in our DFT code, 6 runs (267 atoms): 65 to 154 s each on one H100.", "r²SCAN displacements of hydrogen in our DFT code, 2 runs (267 atoms): 276 to 296 s each on 16 vCPUs (Intel Xeon, Intel Xeon 6975P-C)."]}